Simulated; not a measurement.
{"formula": "Ca2Nb2O7", "space_group": "Cmc2_1", "property": "second-order optical susceptibility", "method": {"name": "r²SCAN perturbation theory to third order, for the electrons at low frequency with the ions held", "program": "The DFT code, with our own scripts for the figures over directions", "known_error": "In our tests on 17 crystals with gaps over 1.5 eV in r²SCAN, a main entry was typically 15% from the one measured with infrared light and at worst 3 times it, in NaNO₂, and small entries were far rougher."}, "notes": ["The response has local fields but no excitons, and keeps r²SCAN's own gap, which is about 3.5 eV on its k-mesh, though a mesh can miss the band edges.", "d is half of χ⁽²⁾, in Voigt's notation with x, y and z along a, b and c. Symmetry, and Kleinman's at low frequency, gives the entries that aren't listed, and all change sign in the inverted crystal.", "A powder's d is Kurtz and Perry's root mean square over orientations, which ignores phase matching. The largest d is a size, without its sign.", "Miller's ratio is the powder's d over the cube of the mean linear susceptibility.", "A direction in square brackets is a lattice vector's.", "The remaining notes are on the crystal's structure and ground state.", "In a wide-gap oxide of Ti, V, Nb, Ta, Mo or W, the gap in r²SCAN is typically 0 to 15% below the measured edge of absorption, by our tests."], "structure": {"cell": {"a": 3.879, "b": 26.363, "c": 5.594}, "sites": [["Ca", "4a", 0, 0.0505, 0], ["Ca", "4a", 0, 0.2127, 0.4448], ["Nb", "4a", 0, 0.3388, 0.4875], ["Nb", "4a", 0, 0.4415, 0.0109], ["O", "4a", 0, 0.0452, 0.5534], ["O", "4a", 0, 0.1485, 0.0271], ["O", "4a", 0, 0.2829, 0.6988], ["O", "4a", 0, 0.3007, 0.2139], ["O", "4a", 0, 0.3839, 0.8358], ["O", "4a", 0, 0.4111, 0.339], ["O", "4a", 0, 0.4858, 0.735]], "relaxed_in": "r²SCAN", "starting_structure": "a guess, made by putting other elements into another crystal's structure, and relaxing or resizing it with learned potentials"}, "values": {"powder_d_pm_per_V": 4.97, "largest_d_with_pump_and_harmonic_polarised_alike_pm_per_V": 7.71, "light_polarised_for_that_d": "along [101]", "d_pm_per_V": {"d33": 6.98, "d31": 4.78, "d32": 1.11}, "refractive_indices_for_light_polarised": {"along a": 2.148, "along b": 2.046, "along c": 2.086}, "miller_ratio_pm_per_V": 0.128}, "measured": ["Measured on Ca2Nb2O7 (P21): refractive index 2.16 (single crystal, middle principal value).", "Measured on Ca2Nb2O7 (phase not stated): refractive index 2.16 (single crystal, middle principal value).", "Measured on Ca2Nb2O7 (P21): refractive index 1.97 (single crystal, least principal value).", "Measured on Ca2Nb2O7 (phase not stated): refractive index 1.97 (single crystal, least principal value)."], "ground_state": {"method": "r²SCAN", "program": "dft", "energy_above_hull_meV_per_atom": 22, "magnetic_order": "none"}, "notes_on_the_results": {"notes": ["The remaining notes are on the crystal's structure and ground state.", "The crystal lies 22 meV per atom above another structure of this formula, in space group Pna2_1."]}, "run_times": {"this_property": ["r²SCAN DFPT Raman tensors and χ⁽²⁾ with their ground state (22 atoms, 15 k-points, 300-point k-mesh for the density and further k-points of its own for the field's response): 2.4 min on 16 vCPUs (AMD EPYC)."]}}